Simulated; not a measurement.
{"formula": "CaB2C6", "space_group": "Fmm2", "property": "lattice thermal conductivity", "of": {"temperature_K": 600}, "method": {"name": "the phonons' Boltzmann equation with three-phonon, four-phonon and isotope scattering, and wave-like tunnelling between branches, on forces from r²SCAN", "program": "The DFT code, phono3py 4.13 and FourPhonon 1.3, with our own scripts for the force constants", "known_error": "In our test of r²SCAN near 300 K on 44 crystals that are bonded in three dimensions, it lay typically 13% above single crystals' measured values and 50% above polycrystals', and one in ten was off by a factor of 2."}, "notes": ["The conductivity is a mean over directions, for the perfect lattice as it is at 0 K, whether or not that survives to this temperature.", "The force constants were fitted to the forces in 158 randomly displaced supercells, with Born charges found by perturbation theory with r²SCAN.", "The strongest bonds set the cubic forces' share, which says little of a loosely held atom.", "The carriers' medians are weighted by the heat that each mode carries, and that of the free path needn't be the product of the other two. These medians follow whichever modes still carry the heat, so more scattering can raise them.", "The carriers' speed along a direction is only its part that way, and the figures that name no direction are of the mean.", "Branches are counted from the lowest at each wavevector.", "The phonons' mesh has 1,100 wavevectors, and a listed mode's share of the heat is that of all its equivalent wavevectors together. The modes nearest Γ also stand for the longer waves that the mesh misses, so their shares, and those of the lowest frequencies, depend on the mesh.", "Tunnelling between branches is in the conductivity, and is left out of the shares of the heat and of the medians.", "The grains' walls are taken to scatter every phonon. The values by axis within one grain include tunnelling.", "The crystal is taken as perfectly ordered, and any mixing of its elements on one kind of site, as in a solid solution, would usually lower the conductivity, and greatly if their masses differ widely.", "An element's sites are numbered in the order in which the structure lists them.", "Wavevectors q are in the reciprocal axes of the conventional cell."], "structure": {"cell": {"a": 5.145, "b": 8.849, "c": 9.01}, "sites": [["Ca", "4a", 0, 0, 0], ["B", "8c", 0, 0.2422, 0.336], ["C", "8b", 0.25, 0.25, 0.0841], ["C", "8b", 0.25, 0.25, 0.4234], ["C", "8c", 0, 0.2483, 0.1648]], "relaxed_in": "r²SCAN", "starting_structure": "a calculated one from the Materials Project"}, "values": {"conductivity_W_per_m_K": 41, "conductivity_by_axis_W_per_m_K": {"a": 63, "b": 4.5, "c": 55}, "isotopically_pure_conductivity_W_per_m_K": 44, "conductivity_in_100_nm_grains_W_per_m_K": 35, "conductivity_by_axis_within_one_100_nm_grain_W_per_m_K": {"a": 55, "b": 3.5, "c": 48}, "frequency_below_which_heat_is_carried_in_100_nm_grains_cm-1": {"50%": 597, "90%": 984}, "percent_of_heat_by_the_lowest_three_branches_in_100_nm_grains": 8, "lattice_thermal_diffusivity_mm2_per_s": 15, "isochoric_heat_capacity_MJ_per_m3_K": 2.69, "heat_carriers": {"median_free_path_nm": 14, "median_speed_km_per_s": 9.8, "median_lifetime_ps": 1.3, "percent_of_heat_capacity_that_carries_half_the_heat": 10}, "heat_carriers_along_the_best_direction": {"median_speed_km_per_s": 9.0, "median_lifetime_ps": 1.2, "percent_of_heat_capacity_that_carries_half_the_heat": 6.3}, "heat_carriers_along_the_worst_direction": {"median_speed_km_per_s": 4.4, "median_lifetime_ps": 4.7, "percent_of_heat_capacity_that_carries_half_the_heat": 0.33}, "frequency_below_which_heat_is_carried_cm-1": {"50%": 585, "90%": 980}, "percent_of_heat_by_frequency_cm-1": {"0 to 200": 15, "200 to 400": 15, "400 to 600": 23, "600 to 800": 26, "800 to 1000": 13, "1000 to 1200": 6, "over 1200": 2}, "percent_of_heat_by_branch": {"1": 4, "2": 3, "3": 4, "4": 8, "5": 5, "6": 3, "7 to 27": 73}, "modes_that_carry_the_most_heat": [{"branch": 2, "at": "q = (1/11, 1/5, 0)", "equivalent_wavevectors": 4, "frequency_cm-1": 64, "speed_km_per_s": 8.3, "lifetime_ps": 13, "percent_of_heat": 0.6}, {"branch": 2, "at": "q = (1/11, 0, 0)", "equivalent_wavevectors": 2, "frequency_cm-1": 62, "speed_km_per_s": 8.8, "lifetime_ps": 21, "percent_of_heat": 0.5}, {"branch": 5, "at": "q = (1/11, 3/5, 1/5)", "equivalent_wavevectors": 8, "frequency_cm-1": 201, "speed_km_per_s": 17, "lifetime_ps": 1.4, "percent_of_heat": 0.4}, {"branch": 4, "at": "q = (0, 4/5, 1/5)", "equivalent_wavevectors": 4, "frequency_cm-1": 167, "speed_km_per_s": 18, "lifetime_ps": 2.6, "percent_of_heat": 0.3}, {"branch": 1, "at": "q = (0, 0, 1/5)", "equivalent_wavevectors": 2, "frequency_cm-1": 24, "speed_km_per_s": 3.2, "lifetime_ps": 86, "percent_of_heat": 0.3}, {"branch": 6, "at": "q = (1/11, 2/5, 2/5)", "equivalent_wavevectors": 8, "frequency_cm-1": 316, "speed_km_per_s": 15, "lifetime_ps": 1.8, "percent_of_heat": 0.3}, {"branch": 6, "at": "q = (1/11, 1/5, 2/5)", "equivalent_wavevectors": 8, "frequency_cm-1": 316, "speed_km_per_s": 15, "lifetime_ps": 1.6, "percent_of_heat": 0.3}, {"branch": 1, "at": "q = (1/11, 1/5, 1/5)", "equivalent_wavevectors": 8, "frequency_cm-1": 62, "speed_km_per_s": 6.2, "lifetime_ps": 7.0, "percent_of_heat": 0.3}], "heat_capacity_weighted_anharmonic_linewidth_percent_of_frequency": 1.6, "cubic_forces_at_classical_thermal_displacements_percent_of_harmonic": 13, "four_phonon_percent_of_heat_carrying_phonons_scattering": 9, "tunnelling_percent_of_conductivity": 2}, "ground_state": {"method": "r²SCAN", "program": "dft", "energy_above_hull_meV_per_atom": 42, "magnetic_order": "none"}, "notes_on_the_results": {"notes": ["The conductivity would be 12% higher without four-phonon scattering, and 7% lower in the relaxation-time approximation.", "By the fitted force constants, the lowest optical mode at Γ is 109 cm⁻¹, moving the atoms mostly along a, with 65% of its kinetic energy on Ca and 28% on C (12% on C2); and the lowest mode of the waves that double the cell, at the zone-boundary point q = (0, 1, 0), is 62 cm⁻¹, moving the atoms mostly along a, with 77% of its kinetic energy on C (26% on C2 and 25% on C1) and 23% on B. A mode can be low because its atoms are heavy, so these shares needn't show which atom is held most loosely.", "A separate calculation of its harmonic spectrum, by frozen waves, found no imaginary mode at its own wavevectors.", "The remaining notes are on the crystal's structure and ground state.", "At its size, the gap in r²SCAN is typically 20 to 40% too narrow, by our tests, and can be under half the real one."]}, "run_times": {"this_property": ["Drawing of randomly displaced supercells: 2 s on 4 vCPUs (AMD EPYC).", "r²SCAN single point, 147 runs: from 4 s (27 atoms, 16 k-points) to 34 s (36 atoms, 12 k-points) on 4 vCPUs, summing to 30 min.", "r²SCAN single point, 15 runs (45 atoms): from 5 s (16 k-points) to 15 s (50 k-points) on 16 vCPUs, summing to 2.0 min.", "r²SCAN DFPT permittivity and Born charges with their ground state (9 atoms, 360 k-points, 1,080-point k-mesh for the density and further k-points of its own for the field's response): 36 s on 16 vCPUs (AMD EPYC).", "phono3py and FourPhonon, phonon Boltzmann transport with three-phonon scattering and randomly sampled four-phonon processes, after a fit of force constants to given forces (9 atoms, 1,100 three-phonon q-points): 4.1 min on 16 vCPUs (AMD EPYC).", "Together these used 3.8 vCPU-hours."]}}